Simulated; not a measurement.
{"formula": "Mg2Mn(PO4)2", "space_group": "P2_1/c", "property": "refractive index and optical absorption", "method": {"name": "r²SCAN+U by independent particles, moved to HSE06's gap, without excitons, local fields, phonons or spin–orbit coupling", "program": "dft", "known_error": "We have no test on magnets, and in our tests on 54 other crystals with direct gaps over 1.2 eV, it missed the refractive index measured below the gap by 3% on average."}, "notes": ["In a magnet one shift for all transitions is crude, and those within an ion's own shell, which colour many such crystals, are missing.", "The onsets share the error of HSE06's gap. We have no test on such salts of divalent manganese, and in our tests on ten ionic halides without moments, to which it gave 4 to 6 eV, HSE06 was 1.1 to 2.6 eV narrower than the measured band gap.", "The remaining notes are on the crystal's structure and ground state.", "In our tests on oxides of divalent Mn or Ni, the gap in r²SCAN with a U was mostly too narrow, by up to 1.8 eV.", "r²SCAN+U can choose the wrong magnetic order, or give one to a crystal that really has none."], "caution": "The crystal's structure or ground state is in some doubt; see the notes after the results.", "values": {"refractive_index_at_long_wavelengths": 1.57, "electronic_permittivity": 2.47, "refractive_index_at_589_nm": 1.58, "refractive_index_at_589_nm_by_polarisation": {"at 57° from a": 1.57, "along b": 1.59, "at 26° from c": 1.59}, "birefringence_at_long_wavelengths": 0.017, "birefringence_at_589_nm": 0.017, "abbe_number": 73, "onset_of_direct_absorption_at_1_per_μm_eV": 6.3, "onset_above_band_gap_eV": 1.13, "onset_of_direct_absorption_at_10_per_μm_eV": 8.2, "direct_absorption_at_589_nm_per_μm": 0, "efficiency_of_an_ideal_solar_cell_0.5_μm_thick_by_direct_absorption_percent": 0.0}, "structure": {"cell": {"a": 5.096, "b": 8.413, "c": 8.976, "beta": 121.08}, "sites": [["Mg", "4e", 0.0126, 0.1406, 0.6071], ["Mn", "2a", 0, 0, 0], ["P", "4e", 0.3298, 0.6986, 0.2974], ["O", "4e", 0.1705, 0.6372, 0.7379], ["O", "4e", 0.1783, 0.5791, 0.1449], ["O", "4e", 0.2714, 0.6524, 0.4435], ["O", "4e", 0.3277, 0.2067, 0.1371]], "relaxed_in": "r²SCAN+U (U = 1.7 eV on Mn)", "starting_structure": "a calculated one from the Materials Project"}, "ground_state": {"method": "r²SCAN+U", "program": "dft", "energy_above_hull_meV_per_atom": 4, "magnetic_order": "antiferromagnetic"}, "notes_on_the_results": {"notes": ["Every transition is moved up by 1.07 eV, which makes the least direct gap 5.20 eV, as in HSE06. The band gap in HSE06 is 5.17 eV, and without phonons nothing is absorbed between the two.", "The transition across r²SCAN+U's least direct gap, at Γ, is forbidden or nearly so: its Kane energy 2|p|²/m is under 0.01 eV. The first transition at that point whose mean Kane energy is 1 eV or more lies 2.87 eV higher.", "Direct absorption that is under 1 per μm, but can still matter in a thick piece, begins at the least direct gap of 5.20 eV.", "Some polarisation reaches 1 per μm at 6.27 eV, and at 6.53 eV all of them do, a spread of 0.26 eV.", "The remaining notes are on the crystal's structure and ground state.", "In rougher runs, whose k-points may differ, another magnetic order has nearly the lowest one's energy, and a gap in r²SCAN+U that is about 0.3 eV narrower."]}, "run_times": {"this_property": ["HSE06 single point with band energies (26 atoms, 20 k-points, bands at 1 k-point, spin-polarised): 4.0 min on 16 vCPUs (AMD EPYC).", "r²SCAN+U single point with independent-particle optics, 2 runs (26 atoms, 144 k-points, spin-polarised): 80 s (1 k-point for the optics, 54 empty bands) and 32 min (84 empty bands) on 16 vCPUs.", "Together these used 10 vCPU-hours."]}}